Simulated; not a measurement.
{"formula": "Hg3TeS2", "space_group": "Cc", "property": "Seebeck coefficient against doping and temperature", "of": {"carriers": "holes"}, "method": {"name": "Boltzmann equation at a constant relaxation time, on r²SCAN's bands with spin–orbit coupling and without rVV10", "program": "The DFT code and BoltzTraP2 26.3.1", "known_error": "In our tests on six undoped semimetals at 300 K, it had the wrong sign in four, and missed the measured coefficients by 9 to 177 μV/K. In later tests with the DFT code on ScAs and WSi₂, whose bands overlap by over 1 eV, it had the right signs, and missed their small coefficients by up to 7 μV/K. In our tests on 18 doped crystals with gaps under 1 eV in r²SCAN, it missed 76 measured coefficients by 24 μV/K in the median, and nine in ten by under 100."}, "notes": ["BoltzTraP2 interpolated the bands from 309 k-points that symmetry leaves distinct, and misses further points near the edges by about 1 meV.", "The undoped values hang on the gap, and the coefficient above all on the assumption that electrons and holes have the same relaxation time.", "Each mass is that of one parabolic band with as many holes and the same conductivity or Seebeck coefficient. Those are of the holes alone, and count the undoped crystal's own among them.", "The values without an axis are for grains of all orientations side by side. In so low a symmetry the axes are the conductivity's principal ones, which are found anew at each doping and temperature.", "While one sign of carrier conducts, the coefficient depends on how the relaxation time changes with energy, and not on its length. The second set of values has scattering in proportion to the density of states, which in doped crystals missed measurements by more, nearly always falling short, and sometimes had the wrong sign.", "Doping only moves the Fermi level in the static crystal's bands, which is crude at 10²¹ per cm³. Phonon drag and polarons are left out, and whether the crystal can be so doped or so heated isn't calculated."], "caution": "Some of these results are doubtful; see the notes after them.", "structure": {"cell": {"a": 7.459, "b": 12.968, "c": 7.46, "beta": 109.43}, "sites": [["Hg", "4a", 0, 0.0798, 0], ["Hg", "4a", 0.0254, 0.2373, 0.5075], ["Hg", "4a", 0.0299, 0.3971, 0.0336], ["Te", "4a", 0.3967, 0.0842, 0.1377], ["S", "4a", 0.3907, 0.2595, 0.6401], ["S", "4a", 0.392, 0.4174, 0.1359]], "relaxed_in": "r²SCAN+rVV10", "starting_structure": "a calculated one from the Alexandria database"}, "values": {"net_doping_per_cm3": [1e+18, 1e+19, 1e+20, 1e+21], "seebeck_coefficient_microvolt_per_K": {"300 K": [-51, 114, 123, 50], "600 K": [-54, 0, 183, 89], "900 K": [-50, -26, 162, 118]}, "seebeck_coefficient_with_scattering_by_density_of_states_microvolt_per_K": {"300 K": [-117, -162, 8, 20], "600 K": [-79, -101, -143, 27], "900 K": [-63, -74, -131, -7]}, "seebeck_coefficient_by_axis_microvolt_per_K": {"best conducting": {"300 K": [-20, 136, 112, 47], "600 K": [-29, 32, 177, 83], "900 K": [-28, 1, 171, 111]}, "second": {"300 K": [-80, 79, 139, 55], "600 K": [-67, -21, 194, 97], "900 K": [-58, -36, 162, 126]}, "third": {"300 K": [-71, 102, 131, 48], "600 K": [-73, -25, 184, 88], "900 K": [-70, -49, 147, 119]}}, "conductivity_over_relaxation_time_1e18_per_ohm_m_s": {"300 K": [0.67, 0.67, 3.6, 30], "600 K": [2.0, 1.7, 3.6, 28], "900 K": [3.6, 3.3, 4.1, 26]}, "conductivity_over_relaxation_time_by_axis_1e18_per_ohm_m_s": {"best conducting": {"300 K": [0.89, 1.0, 5.5, 38], "600 K": [2.3, 2.2, 5.1, 36], "900 K": [4.0, 3.8, 5.4, 33]}, "second": {"300 K": [0.61, 0.5, 2.7, 28], "600 K": [1.9, 1.6, 3.0, 27], "900 K": [3.5, 3.3, 3.7, 26]}, "third": {"300 K": [0.5, 0.47, 2.5, 22], "600 K": [1.7, 1.4, 2.6, 21], "900 K": [3.2, 2.9, 3.2, 20]}}, "undoped_seebeck_coefficient_microvolt_per_K": {"300 K": -68, "600 K": -58, "900 K": -53}, "undoped_seebeck_coefficient_with_scattering_by_density_of_states_microvolt_per_K": {"300 K": -107, "600 K": -76, "900 K": -62}, "undoped_seebeck_coefficient_by_axis_microvolt_per_K": {"best conducting": {"300 K": -41, "600 K": -35, "900 K": -31}, "second": {"300 K": -90, "600 K": -70, "900 K": -60}, "third": {"300 K": -87, "600 K": -77, "900 K": -71}}, "undoped_conductivity_over_relaxation_time_1e18_per_ohm_m_s": {"300 K": 0.72, "600 K": 2.0, "900 K": 3.6}, "undoped_conductivity_over_relaxation_time_by_axis_1e18_per_ohm_m_s": {"best conducting": {"300 K": 0.94, "600 K": 2.4, "900 K": 4.1}, "second": {"300 K": 0.68, "600 K": 2.0, "900 K": 3.6}, "third": {"300 K": 0.55, "600 K": 1.7, "900 K": 3.2}}, "undoped_carriers_of_each_sign_per_cm3": {"300 K": 2.2e+18, "600 K": 7.5e+18, "900 K": 1.6e+19}, "fermi_level_below_the_valence_band_top_eV": {"300 K": [-0.04, 0.0, 0.08, 0.28], "600 K": [-0.1, -0.07, 0.05, 0.27], "900 K": [-0.16, -0.14, -0.01, 0.25]}, "conductivity_mass_in_electron_masses": {"300 K": [0.63, 0.65, 0.79, 0.95], "600 K": [0.8, 0.8, 0.85, 1.0], "900 K": [0.9, 0.9, 0.92, 1.1]}, "seebeck_mass_in_electron_masses": {"300 K": [0.79, 0.82, 1.0, 1.7], "600 K": [1.1, 1.1, 1.2, 1.6], "900 K": [1.3, 1.3, 1.3, 1.5]}, "highest_power_factor_over_relaxation_time_1e10_W_per_m_K2_s": {"300 K": 7.7, "600 K": 23, "900 K": 37}, "doping_at_that_power_factor_per_cm3": {"300 K": 8e+20, "600 K": 7e+20, "900 K": 8e+20}, "seebeck_coefficient_at_that_power_factor_microvolt_per_K": {"300 K": 57, "600 K": 106, "900 K": 134}, "with_a_coefficient_of_at_least_100_microvolt_per_K": {"highest_power_factor_over_relaxation_time_1e10_W_per_m_K2_s": {"300 K": 5.8}, "doping_at_that_power_factor_per_cm3": {"300 K": 2e+20}, "seebeck_coefficient_at_that_power_factor_microvolt_per_K": {"300 K": 100}}, "gap_of_these_bands_eV": 0.01}, "ground_state": {"method": "r²SCAN+rVV10", "program": "dft", "energy_above_hull_meV_per_atom": 43, "magnetic_order": "none"}, "notes_on_the_results": {"notes": ["The undoped crystal's own electrons and holes change the coefficient by 10 μV/K or more up to 10¹⁹ per cm³ at 300 K, up to 10²⁰ at 600 K and up to 10²⁰ at 900 K, and the second set's often at heavier doping and lower temperature too. Those values, of which some even have their sign reversed, hang on the gap, and on giving electrons and holes the same relaxation time. r²SCAN usually makes a gap too narrow.", "The bands have next to no gap or overlap, against a gap or overlap of under 0.05 eV without spin–orbit coupling. A narrow gap or an overlap can change much with the method, and these results with it.", "Within 0.3 eV of their top, the valence bands have maxima at a point near k = (0, 0.13, 0) (2 valleys, in one spin–orbit branch), at a point near k = (0, 0.1, 0) (2 valleys, in one spin–orbit branch, 0.02 eV lower) and at a point near k = (0, 0.13, 0) (2 valleys, 0.20 eV lower). Here k is in the reciprocal axes of the conventional cell. Valleys with a barrier of under 15 meV between them count as one. Where the coupling parts the spins, a valley that is named for a point may lie beside it.", "If the real crystal has a gap, even HSE06 may leave it too narrow or closed, since the structure was relaxed without one, which can move the bonds that set it.", "The highest power factor is sought among the dopings of 10¹⁷ to 10²¹ per cm³ that give the coefficient the carriers' own sign, and leave the Fermi level within 0.5 eV of the gap. At 300 K its coefficient is under 100 μV/K in size, so the carriers' own conduction of heat would leave a poor thermoelectric.", "The remaining notes are on the crystal's structure and ground state.", "The ground state's bands, in r²SCAN+rVV10, touch or overlap only slightly, and that functional can close a real gap."]}, "run_times": {"this_property": ["r²SCAN single point, 2 runs (12 atoms): 14 s (3×3×3 k-mesh) and 5.9 min (288 k-points) on 4 vCPUs.", "r²SCAN single point with band energies (12 atoms, 135 k-points, bands at 211 k-points): 4 s on one H100 GPU.", "r²SCAN single point with band energies, 2 runs (12 atoms, 135 k-points): 24 s (bands at 16 k-points) and 31 s (bands at 15 k-points) on 4 vCPUs (AMD EPYC 9R45).", "r²SCAN+SOC single point with band energies, 4 runs (12 atoms, 180 k-points): from 68 s (bands at 39 k-points) to 2.3 min (bands at 138 k-points) on 16 vCPUs (AMD EPYC), summing to 6.7 min.", "BoltzTraP2, band interpolation and Boltzmann transport (12 atoms, 12 bands, 309 irreducible k-points): 18 s on 4 vCPUs (AMD EPYC).", "BoltzTraP2, band interpolation and search for valleys (12 atoms, 12 bands, 309 irreducible k-points): 12 s on 4 vCPUs (AMD EPYC).", "Together these used 2.3 vCPU-hours and 4 s of an H100."]}}